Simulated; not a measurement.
{"formula": "Bi2PdAuO6", "space_group": "P2_1/c", "property": "orbital make-up of the electronic states", "method": {"name": "r²SCAN, with Löwdin's projections of the states", "program": "our DFT code", "known_error": "In our tests on 61 crystals, our DFT code and VASP agreed within 0.05 eV on a centre and 1 point on a share nine times in ten, but another choice of orbitals often changes a share by 10 to 60% of itself, and typically moves a centre by 0.1 eV, or by 0.3 for an early metal's d and 0.7 for a metal's p."}, "notes": ["Our DFT code projects the states on free atoms' orbitals, made orthogonal by Löwdin's method, and our own script averages over energy, so counts and shares are approximate.", "A shell's centre is the mean energy of the middle 80% of its filled states, over all its element's atoms, and its marks are the means around their 10% and 90% points. Its count includes its share of the bonds, so a formally empty shell has one too.", "What a shell has below the lowest energy that is counted, as in the 2s bands of N, O and F, is left out, so its count can be short.", "Energies are from the valence-band top, and states are counted down to −12 eV, or −17 for Bi 6s. A shell may have gaps between its marks, so its centre is a mean and needn't be a level. Weight in a distant band can pull a mark far out, and the centre too.", "The shares of the highest filled and the lowest empty state are means over any states that are degenerate with them. Those within 0.3 eV can differ, since a flatter band nearby can outweigh that state.", "The rest of the states lies in shells that aren't named, such as most elements' outer s, or in no orbital, as between the atoms. Most metals' empty p shells aren't projected on, so their neighbours' counts and shares take in part of that weight.", "These states are calculated without spin–orbit coupling, which would split Au 5d and Bi 6p.", "The remaining notes are on the crystal's structure and ground state.", "r²SCAN can choose the wrong magnetic order, or give one to a crystal that really has none."], "caution": "The crystal's structure or ground state is in some doubt; see the notes after the results.", "values": {"filled_shells": {"Bi 6s": {"electrons_per_atom": 1.8, "centre_eV": -9.2, "lower_mark_eV": -10.9, "upper_mark_eV": -2.0}, "Bi 6p": {"electrons_per_atom": 1.3, "centre_eV": -4.36, "lower_mark_eV": -6.6, "upper_mark_eV": -1.6}, "Pd 4d": {"electrons_per_atom": 8.2, "centre_eV": -3.42, "lower_mark_eV": -6.3, "upper_mark_eV": -1.0}, "Au 5d": {"electrons_per_atom": 8.9, "centre_eV": -4.61, "lower_mark_eV": -7.1, "upper_mark_eV": -2.0}, "O 2p": {"electrons_per_atom": 4.9, "centre_eV": -3.78, "lower_mark_eV": -6.9, "upper_mark_eV": -1.2}}, "shares_within_0.3_eV_of_the_valence_band_top_percent": {"O 2p": 51, "Pd 4d": 31, "Au 5d": 7, "Bi 6s": 3, "Bi 6p": 2, "the rest": 5}, "shares_within_0.3_eV_of_the_conduction_band_bottom_percent": {"O 2p": 39, "Pd 4d": 34, "Au 5d": 12, "Bi 6p": 4, "Bi 6s": 1, "the rest": 9}, "shares_of_the_highest_filled_state_percent": {"O 2p": 50, "Pd 4d": 41, "Bi 6p": 2, "Bi 6s": 2, "the rest": 5}, "shares_of_the_lowest_empty_state_percent": {"Pd 4d": 35, "O 2p": 32, "Bi 6p": 10, "Au 5d": 6, "Bi 6s": 1, "the rest": 16}}, "structure": {"cell": {"a": 5.528, "b": 5.502, "c": 10.871, "beta": 119.91}, "sites": [["Bi", "4e", 0.2894, 0.0419, 0.7886], ["Pd", "2a", 0, 0, 0], ["Au", "2d", 0.5, 0, 0.5], ["O", "4e", 0.0866, 0.1044, 0.1946], ["O", "4e", 0.3273, 0.7065, 0.0924], ["O", "4e", 0.3228, 0.1798, -0.0035]], "relaxed_in": "r²SCAN", "starting_structure": "a calculated one from the Alexandria database"}, "ground_state": {"method": "r²SCAN", "program": "our DFT code", "energy_above_hull_meV_per_atom": 114, "magnetic_order": "antiferromagnetic"}, "notes_on_the_results": {"notes": ["The remaining notes are on the crystal's structure and ground state.", "The ground state's band edges weren't searched for again with spin–orbit coupling, so its gap with that may be too wide.", "Without a U, the gap in r²SCAN of a compound with moments on an open d shell can be several times too narrow."]}, "run_times": {"this_property": ["Our DFT code, r²SCAN single point with density of states (40 atoms, 48 k-points, 384-point k-mesh for the density of states, spin-polarised): 7.0 min on 16 vCPUs (AMD EPYC)."]}}